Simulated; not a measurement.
{"formula": "Ni3PtSe8", "space_group": "R-3m", "property": "one free layer's structure and bands, and the energy to peel it off the crystal", "method": {"name": "r²SCAN+rVV10, with HSE06 for the gap that is marked so", "program": "dft", "known_error": "In our tests its exfoliation energies lay within the wide scatter of measurements for three crystals and 35% under the one measurement for a fourth, the gaps of 11 monolayers were on average a fifth narrower than tunnelling spectra give on a substrate (which itself narrows them), and the ionisation energies of three dichalcogenides were within 0.15 eV of the usual values on a substrate, so that with the narrow gaps their affinities came out 0.4 to 0.6 eV too large, while wide-gap BN's ionisation energy was 1.5 eV too small. Those tests were all without HSE06."}, "notes": ["The layer's other figures leave out spin–orbit coupling.", "The shortest contact between the crystal's layers is Se–Se.", "The layer was relaxed with about 14 Å of vacuum between its images, keeping its symmetry, and wasn't tested for distortions or unstable vibrations. Its cell is converged to about 0.3% by its stress, with any steps made between relaxations in fixed cells.", "The space group and the ground state are the bulk crystal's, as are the sizes of the errors in the later notes, though their warnings about the method hold for the layer too."], "caution": "Some of these results are doubtful; see the notes after them.", "values": {"exfoliation_energy_meV_per_Å2": 22.7, "exfoliation_energy_meV_per_atom": 83, "exfoliation_energy_from_a_better_stacking_meV_per_Å2": 27.4, "layer_band_gap_eV": 0.36, "layer_gap_is_direct": false, "layer_least_direct_gap_eV": 0.92, "layer_valence_top_at": "Γ", "layer_conduction_bottom_at": "M", "layer_band_gap_hse06_eV": 0.66, "layer_band_gap_with_spin_orbit_eV": 0.18, "layer_ionisation_energy_eV": 5.38, "layer_electron_affinity_eV": 5.02, "layer_magnetic_order": "none", "layer_thickness_between_outermost_nuclei_Å": 2.57, "layer_strain_when_freed_percent": -0.5, "layer_spacing_in_the_crystal_Å": 5.52, "shortest_contact_between_layers_Å": 3.56}, "structure": {"free_layer": {"layer_group_in_its_standard_setting": "p-3m1", "cell": {"a": 7.074, "b": 7.074, "gamma": 120.0}, "columns": ["element", "x", "y", "height_Å"], "atoms": [["Ni", 0.0, 0.5, 0.0], ["Ni", 0.5, 0.0, 0.0], ["Ni", 0.5, 0.5, 0.0], ["Pt", 0.0, 0.0, 0.0], ["Se", 0.3459, 0.1729, -1.287], ["Se", 0.8271, 0.1729, -1.287], ["Se", 0.8271, 0.6541, -1.287], ["Se", 0.3333, 0.6667, -1.232], ["Se", 0.6667, 0.3333, 1.232], ["Se", 0.1729, 0.3459, 1.287], ["Se", 0.1729, 0.8271, 1.287], ["Se", 0.6541, 0.8271, 1.287]], "relaxed_in": "r²SCAN+rVV10"}, "bulk_crystal": {"cell": {"a": 7.106, "c": 16.557}, "sites": [["Ni", "9d", 0.5, 0, 0.5], ["Pt", "3b", 0, 0, 0.5], ["Se", "6c", 0, 0, 0.241], ["Se", "18h", 0.1606, 0.8394, 0.0895]], "relaxed_in": "r²SCAN+rVV10", "starting_structure": "a calculated one from the Alexandria database"}}, "ground_state": {"method": "r²SCAN+rVV10", "program": "dft", "energy_above_hull_meV_per_atom": 37, "magnetic_order": "none"}, "notes_on_the_results": {"notes": ["By an estimate from runs of rigid layers, the crystal would gain 4.7 meV/Å² by sliding its layers to another stacking.", "Where the edges lie is less sure than the gap, since other valleys may come close.", "In HSE06, by the DFT code, at the same positions and without spin–orbit coupling, the layer's gap is 0.66 eV, indirect by 0.67 eV. The crystal's gap in HSE06 is zero.", "In the DFT code's r²SCAN+rVV10, the layer's gap is 0.18 eV with spin–orbit coupling and 0.36 eV without.", "The remaining notes are on the crystal's structure and ground state.", "The crystal's relaxation moved far from the starting structure.", "The crystal's relaxation began in space group C2/m with 12 atoms in the primitive cell, and ended within 0.03 Å of the higher symmetry of space group R-3m."]}, "run_times": {"this_property": ["r²SCAN+rVV10 single point, 10 runs (12 atoms): from 12 s (64 k-points, cell with vacuum) to 50 s (768 k-points) on 16 vCPUs (AMD EPYC), summing to 6.1 min.", "r²SCAN+rVV10 single point, 2 runs (12 atoms, cell with vacuum): 15 s (25 k-points) and 17 s (36 k-points) on 4 vCPUs (AMD EPYC).", "r²SCAN+rVV10 relaxation in a fixed cell, 3 runs (12 atoms, 64 k-points, cell with vacuum, 4 steps): 11 s each on 16 vCPUs (AMD EPYC), summing to 33 s.", "r²SCAN+rVV10 single point with band energies, 8 runs (12 atoms, 25 k-points, cell with vacuum): from 13 s (bands at 26 k-points) to 21 s (bands at 48 k-points) on 16 vCPUs (AMD EPYC), summing to 2.4 min.", "HSE06 single point with band energies (12 atoms, 36 k-points, bands at 4 k-points, cell with vacuum): 55 s on 32 vCPUs (AMD EPYC).", "HSE06 single point with band energies (12 atoms, 4×4×4 k-mesh, bands at 1 k-point): 41 s on 16 vCPUs (AMD EPYC).", "HSE06 single point (12 atoms, 36 k-points, cell with vacuum): 30 s on 32 vCPUs (AMD EPYC).", "HSE06 single point (12 atoms, 4×4×4 k-mesh): 24 s on 16 vCPUs (AMD EPYC).", "r²SCAN+rVV10+SOC single point with band energies, 2 runs (12 atoms, 36 k-points, cell with vacuum): 23 s (with a search for the band edges over many further k-points) and 25 s (bands at 10 k-points) on 16 vCPUs (AMD EPYC).", "Together these used 3.7 vCPU-hours."]}}